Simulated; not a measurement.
{"formula": "ScV3B8", "space_group": "P6/mmm", "property": "orbital make-up of the electronic states", "method": {"name": "r²SCAN, with Löwdin's projections of the states", "program": "our DFT code", "known_error": "In our tests on 61 crystals, our DFT code and VASP agreed within 0.05 eV on a centre and 1 point on a share nine times in ten, but another choice of orbitals often changes a share by 10 to 60% of itself, and typically moves a centre by 0.1 eV, or by 0.3 for an early metal's d and 0.7 for a metal's p."}, "notes": ["Our DFT code projects the states on free atoms' orbitals, made orthogonal by Löwdin's method, and our own script averages over energy, so counts and shares are approximate.", "A shell's centre is the mean energy of the middle 80% of its filled states, over all its element's atoms, and its marks are the means around their 10% and 90% points. Its count includes its share of the bonds, so a formally empty shell has one too.", "Energies are from the Fermi level, and states are counted down to −17 eV. A shell may have gaps between its marks, so its centre is a mean and needn't be a level. Weight in a distant band can pull a mark far out, and the centre too.", "Densities of states are of both spins, and are converged to about 5%, except beside narrow peaks and in dips. Those at the Fermi level are averaged over about 0.1 eV, so beside a steep edge they take in its tail.", "The rest of the states lies in shells that aren't named, such as most elements' outer s, or in no orbital, as between the atoms. Most metals' empty p shells aren't projected on, so their neighbours' counts and shares take in part of that weight.", "The d shell of Sc is wide enough to take in part of the neighbours' states, so its weight in the filled states and at the Fermi level can be too high."], "values": {"filled_shells": {"Sc 3d": {"electrons_per_atom": 2.0, "centre_eV": -2.97, "lower_mark_eV": -8.7, "upper_mark_eV": -0.7}, "V 3d": {"electrons_per_atom": 3.9, "centre_eV": -3.31, "lower_mark_eV": -7.9, "upper_mark_eV": -0.5}, "B 2p": {"electrons_per_atom": 2.6, "centre_eV": -5.67, "lower_mark_eV": -10.5, "upper_mark_eV": -2.7}}, "states_at_the_fermi_level_per_eV_per_atom": 0.29, "mean_states_per_eV_per_atom_in_ranges_from_the_fermi_level": {"−1.5 to 0 eV": 0.23, "−0.3 to 0 eV": 0.31, "0 to 0.3 eV": 0.28, "0 to 1.5 eV": 0.59}, "shares_at_the_fermi_level_percent": {"V 3d": 78, "B 2p": 13, "Sc 3d": 6, "the rest": 2}, "states_at_the_fermi_level_per_eV_per_atom_of_its_element": {"Sc 3d": 0.22, "V 3d": 0.9, "B 2p": 0.057}}, "structure": {"cell": {"a": 3.011, "c": 12.604}, "sites": [["Sc", "1a", 0, 0, 0], ["V", "1b", 0, 0, 0.5], ["V", "2e", 0, 0, 0.2643], ["B", "4h", "1/3", "2/3", 0.1414], ["B", "4h", "1/3", "2/3", 0.3809]], "relaxed_in": "r²SCAN", "starting_structure": "a calculated one, made by putting other elements into a structure from the Materials Project or the Crystallography Open Database and relaxing it with the learned potential PET-OMat"}, "ground_state": {"method": "r²SCAN", "program": "our DFT code", "energy_above_hull_meV_per_atom": 0, "magnetic_order": "none"}, "notes_on_the_results": {"notes": ["Within 1.5 eV of the Fermi level the density of states, per eV and atom and averaged over about 0.1 eV, is highest (1.11) at +1.30 eV. Within 1.5 eV of the Fermi level it is lowest (0.17) at −0.70 eV."]}, "run_times": {"this_property": ["Our DFT code, r²SCAN single point with density of states (12 atoms, 588 k-points, 3,750-point k-mesh for the density of states): 10 s on 16 vCPUs (AMD EPYC)."]}}